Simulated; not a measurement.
{"formula": "C18H12N2O4Zn", "space_group": "P-1", "property": "band gap under pressure", "method": {"name": "r²SCAN+rVV10, from cells of slightly less and more volume with the shape and atoms relaxed, at 0 K", "program": "dft", "known_error": "In our tests of r²SCAN on nine mostly stiff crystals without moments, the gap's dE/d ln V was on average 1.0 eV from the measured one and its dE/dP 7 meV per GPa, though a soft crystal's error per GPa can be many times that."}, "notes": ["Its molecules, chains or layers are only weakly bound to one another, so the modulus, and any slope per GPa, is rough.", "The remaining notes are on the crystal's structure and ground state.", "The gap in r²SCAN+rVV10 is typically 20 to 30% too narrow, by our tests."], "caution": "Some of these results are doubtful; see the notes after them.", "structure": {"cell": {"a": 8.83, "b": 10.081, "c": 9.8, "alpha": 80.39, "beta": 74.82, "gamma": 71.76}, "sites": [["N", "2i", 0.1442, 0.3633, 0.209], ["N", "2i", 0.2478, 0.6477, 0.4267], ["H", "2i", 0.0224, 0.5538, 0.1223], ["H", "2i", 0.0968, 0.0922, 0.569], ["H", "2i", 0.1785, 0.864, 0.3904], ["H", "2i", 0.2051, 0.2707, 0.8858], ["H", "2i", 0.1878, 0.843, 0.9536], ["H", "2i", 0.2249, 0.0477, 0.0399], ["H", "2i", 0.2377, 0.5594, 0.905], ["H", "2i", 0.2857, 0.1736, 0.2807], ["H", "2i", 0.3378, 0.4326, 0.4453], ["H", "2i", 0.3799, 0.8708, 0.1621], ["H", "2i", 0.4554, 0.5803, 0.779], ["H", "2i", 0.5172, 0.1601, 0.0707], ["Zn", "2i", 0.0605, 0.6381, 0.6134], ["C", "2i", 0.1372, 0.3316, 0.6255], ["C", "2i", 0.1265, 0.0824, 0.6714], ["C", "2i", 0.1074, 0.8372, 0.7073], ["C", "2i", 0.135, 0.4694, 0.1066], ["C", "2i", 0.1521, 0.1955, 0.7171], ["C", "2i", 0.1396, 0.9558, 0.7566], ["C", "2i", 0.188, 0.1817, 0.8502], ["C", "2i", 0.1793, 0.9419, 0.8879], ["C", "2i", 0.2011, 0.0556, 0.9352], ["C", "2i", 0.2576, 0.4723, 0.9859], ["C", "2i", 0.2814, 0.2565, 0.1943], ["C", "2i", 0.2606, 0.7677, 0.348], ["C", "2i", 0.3502, 0.5272, 0.3788], ["C", "2i", 0.3725, 0.7705, 0.2192], ["C", "2i", 0.3984, 0.3589, 0.9669], ["C", "2i", 0.4099, 0.2499, 0.0761], ["C", "2i", 0.465, 0.521, 0.2518], ["C", "2i", 0.4773, 0.6449, 0.1673], ["O", "2i", 0.0085, 0.8644, 0.6268], ["O", "2i", 0.1069, 0.3398, 0.5057], ["O", "2i", 0.1601, 0.4314, 0.6734], ["O", "2i", 0.1794, 0.7126, 0.7461]], "relaxed_in": "r²SCAN+rVV10", "starting_structure": "a measured one from the Crystallography Open Database"}, "values": {"gap_slope_with_pressure_meV_per_GPa": 124, "gap_slope_with_log_volume_eV": -1.27, "least_direct_gap_slope_with_log_volume_eV": -1.27, "hydrostatic_bulk_modulus_GPa": 10.2}, "ground_state": {"method": "r²SCAN+rVV10", "program": "dft", "energy_above_hull_meV_per_atom": 199, "band_gap_eV": 2.78, "magnetic_order": "none"}, "notes_on_the_results": {"notes": ["With 2% less and more volume (steps of 0.02 in ln V), and the shape and atoms relaxed, the pressure changes by +0.22 and −0.19 GPa, which is a bulk modulus of 10.2 GPa. Each 1% of volume changes a by 1.03%, b by −0.01% and c by 0.19%, and the angles too.", "The r²SCAN+rVV10 gap changes by +27 meV when squeezed and by −23 meV when stretched, so dE/d ln V is −1.27 eV and dE/dP is 124.0 meV per GPa.", "The gap stays direct, so the least direct gap has nearly the same slope.", "Its elastic constants didn't settle whether the structure is mechanically stable, and these results are for it with its symmetry kept.", "The remaining notes are on the crystal's structure and ground state.", "The crystal's relaxation moved far from the starting structure.", "Its volume ends 6% smaller than in the measured structure from which it began. The calculation leaves out thermal and zero-point expansion."]}, "run_times": {"this_property": ["r²SCAN+rVV10 relaxation in a fixed cell, 11 runs (74 atoms, 60 k-points): from 31 s (1 step) to 2.1 min (9 steps) on 16 vCPUs, summing to 15 min.", "r²SCAN+rVV10 single point with band energies, 3 runs (74 atoms, 12 k-points, bands at 64 k-points): 28 to 29 s each on 16 vCPUs, summing to 85 s.", "Together these used 4.5 vCPU-hours."]}}